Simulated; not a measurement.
{"formula": "La8CoNi2", "space_group": "C2/m", "property": "a calculation that gave no result", "of": {"calculation": "the spins' linear response", "settings": {"transition": "Curie", "functional": "r2SCAN"}}, "method": {"name": "the spins' linear response, for the crystal as relaxed in r²SCAN", "program": "dft"}, "notes": ["The remaining notes are on the crystal's structure and ground state.", "r²SCAN puts the magnetic metals Cr, Fe and Co too low in energy beside many of their compounds, so one that has been made can seem unstable, most of all where that element is among its competing phases."], "caution": "The crystal's structure or ground state is in some doubt; see the notes after the results.", "structure": {"cell": {"a": 19.528, "b": 3.868, "c": 9.026, "beta": 93.48}, "sites": [["La", "4i", 0.1007, 0, 0.5467], ["La", "4i", 0.1547, 0, 0.9676], ["La", "4i", 0.2739, 0, 0.6677], ["La", "4i", 0.4883, 0, 0.8053], ["Co", "2a", 0, 0, 0], ["Ni", "4i", 0.33, 0, 0.27]], "relaxed_in": "r²SCAN", "starting_structure": "a calculated one from the Alexandria database"}, "ground_state": {"method": "r²SCAN", "program": "dft", "energy_above_hull_meV_per_atom": 39, "magnetic_order": "ferrimagnetic", "kind_of_order_is_decided_in_this_method": false}, "notes_on_the_results": {"notes": ["The calculation in r²SCAN gave no ordering temperature. The response couldn't be completed, as happens where a moment dies on the finer mesh or the state is unstable, so there are no values.", "The remaining notes are on the crystal's structure and ground state.", "The magnetic order is undecided, since the lowest states are too close to rank with confidence. DFT often gives a metal weak moments that the real one lacks, so this one's may not be real."]}, "run_times": {"this_calculation": ["r²SCAN single point (11 atoms, 60 k-points, spin-polarised, light settings): 59 s on 4 vCPUs (AMD EPYC).", "r²SCAN single point with exchange couplings, stopped by an error (11 atoms, 270 k-points, spin-polarised): 3.8 min on 16 vCPUs (AMD EPYC).", "Together these used 65 vCPU-minutes."]}}